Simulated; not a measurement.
{"formula": "ScHf", "space_group": "R-3m", "property": "plasma frequency and Fermi velocity", "method": {"name": "r²SCAN", "program": "The DFT code and BoltzTraP2 26.3.1", "known_error": "In our tests on 28 metals, its plasma frequencies missed the measured ones by 13% in the median and were mostly too high, most of all in the magnets Fe and FeSn, at 1.7 and 2.6 times the measured."}, "notes": ["BoltzTraP2 interpolated the bands from 305 irreducible k-points. The sums over the Fermi surface are at 300 K, without spin–orbit coupling. The plasma frequency is Drude's, unscreened. All electrons are taken to have one mean free path λ, which isn't calculated. Correlations that make electrons heavier are left out.", "These are the figures of the magnetic order that is given, and can change much with that order.", "The remaining notes are on the crystal's structure and ground state.", "r²SCAN can give a metal moments that are too large, or that the real one lacks, and can choose the wrong order."], "caution": "The crystal's structure or ground state is in some doubt; see the notes after the results.", "structure": {"cell": {"a": 3.217, "c": 31.491}, "sites": [["Sc", "6c", 0, 0, 0.1232], ["Hf", "6c", 0, 0, 0.2941]], "relaxed_in": "r²SCAN", "starting_structure": "a calculated one from the Alexandria database"}, "values": {"plasma_frequency_eV": 3.0, "rms_fermi_velocity_1e5_m_per_s": 2.84, "resistivity_times_mean_free_path_1e-16_ohm_m2": 16.4, "lowest_plasma_frequency_eV": 1.09, "highest_plasma_frequency_eV": 3.59, "resistivity_times_mean_free_path_along_best_axis_1e-16_ohm_m2": 11.6, "resistivity_times_mean_free_path_along_worst_axis_1e-16_ohm_m2": 101}, "ground_state": {"method": "r²SCAN", "program": "dft", "energy_above_hull_meV_per_atom": 53, "magnetic_order": "antiferromagnetic"}, "notes_on_the_results": {"notes": ["The plasma frequency is 3.59 eV in the ab plane and 1.09 along c, with a root mean square of 3.00. On their own k-mesh, these sums have 1.00 states per eV and atom at the Fermi level.", "The resistivity times λ is 11.6 × 10⁻¹⁶ Ω m² in the ab plane and 101 along c, with a harmonic mean of 16.4.", "The remaining notes are on the crystal's structure and ground state.", "Another structure of this formula, one from the Materials Project in space group P-6m2, lies 14 meV per atom below the crystal."]}, "run_times": {"this_property": ["r²SCAN single point with band energies, 5 runs (8 atoms, 1,323 k-points, spin-polarised): from 35 s (bands at 48 k-points) to 2.0 min (bands at 320 k-points) on 16 vCPUs (Intel Xeon), summing to 5.1 min.", "BoltzTraP2, band interpolation and Boltzmann transport, 3 runs (8 atoms, 24 bands): from 7 s (48 irreducible k-points) to 8 s (132 irreducible k-points) on 4 vCPUs (AMD EPYC), summing to 22 s.", "Together these used 83 vCPU-minutes."]}}